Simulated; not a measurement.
{"material": "amorphous SiO₂/largely crystalline HfO₂ with an oxide layer of 50% Pm and 50% Sm, at 10.9×10¹⁴ cations/cm²", "family": "thinner and thicker dipole layers between amorphous silica and largely crystalline hafnia", "design": {"dopant": "Pm", "codopant": "Sm", "share": 50, "cations": 12}, "added_cations_1e14_per_cm2": {"Pm": 5.44, "Sm": 5.44}, "method": "Learned potentials made this structure. NEP89 quenched the two films, and PET-MAD relaxed them, and then, with every mass set to 25 u, melted the middle of the stack at 5000 K, held it at 3200 K for 4.5 ps, cooled it to 1400 K in 9 ps and then to 100 K, and relaxed it. r²SCAN in our DFT code at 500 eV (PAW, Γ point, dipole correction) then relaxed it for up to 12 steps, towards 0.12 eV/Å. Atoms tagged 0 stayed where the potentials put them, and those tagged 2 moved as one body. The undoped stacks' and crystalline oxides' values were calculated beforehand in our DFT code, with the same PAW files. A threshold shift is the vacuum step of a blank, which is the same stack with a layer of HfO₂, less this stack's. The learned potential is poor for open 4f shells, so it melted La in place of Pm, and only the DFT relaxation tells the two apart. There Pm is trivalent, with its 4f electrons held in the core, so their levels are left out of the gap. The learned potential is poor for open 4f shells, so it melted Y in place of Sm, and only the DFT relaxation tells the two apart. There Sm is trivalent, with its 4f electrons held in the core, so their levels are left out of the gap. The blank's layer has as many cations as this one. What HSE06 adds to the blank is taken from a blank with eight. No cell was tested for whether bonds still join the silica to the hafnia.", "check_against_measurements": "At this dose the method failed its check. With La, Al and Y, mean shifts from the blank were 0.37 V off, where predicting no shift gives 0.29, though the three came out in the measured order. From the stack with no layer, which wasn't the check's zero, they were 0.20 V off. The measured values were interpolated or scaled from other doses, and the other elements and quantities are unchecked at this one. No measured shift was compared for Pm. No measured shift was compared for Sm.", "limits": "There is no silicon channel, gate metal or fixed charge, and the layer was put at the interface by hand. The potentials have no explicit long-range electrostatics. PET-MAD's energies favour large dipoles more than r²SCAN's do, so it probably exaggerates differences between layers. The slab's free faces can set its gap. The melt's height is fixed by an assumed volume for each oxide, which the added thickness mostly repeats.", "note": "This is one small glass. Its step scatters from glass to glass by 0.6 to 1.2 V, depending on the layer, so only the mean of many is a prediction. A state's shares are as our DFT code divides it among the atoms, and another division would give other shares.", "caution": "Some of these results are doubtful; see the notes after them.", "zero_of_the_shifts": "The blank only adds HfO₂ to HfO₂, which should shift nothing, yet its vacuum step lies 0.41 ± 0.05 V from that of the stack with no layer, for an unknown cause. So the zero of these shifts is unsure by about that much, and those from the blank were mostly more negative than the measured ones.", "threshold_shift_of_all_cells_V": {"mean": -0.766, "standard_error": 0.071, "cells": 128, "mean_from_the_stack_with_no_layer": -0.356}, "r2SCAN": {"vacuum_step_hafnia_less_silica_eV": -1.158, "slab_gap_eV": 4.228, "highest_filled_state_shares": {"O": 0.95, "Si": 0.0, "Hf": 0.04, "Pm": 0.01, "Sm": 0.0}, "lowest_empty_state_shares": {"O": 0.57, "Si": 0.07, "Hf": 0.08, "Pm": 0.09, "Sm": 0.19}, "threshold_shift_V": -0.758, "largest_force_left_eV_per_angstrom": 0.066, "dopants": {"Pm": {"effective_coordination_number": 5.7, "oxygen_bond_angstrom": 2.384, "share_of_its_oxygens_on_Si": 0.27, "share_of_its_oxygens_on_Hf": 0.62}, "Sm": {"effective_coordination_number": 5.24, "oxygen_bond_angstrom": 2.323, "share_of_its_oxygens_on_Si": 0.42, "share_of_its_oxygens_on_Hf": 0.5}}, "Si_O_Si_bridges": 41, "oxygens_on_one_Si": 14, "O_O_bonds": 0}, "structure_from_the_learned_potentials": {"cell_angstrom": [10.5, 10.5, 31.0], "elements": "O Si Si Si O O O Si O O O Si Si O Si O Si Si Si O Si O O Si O O O Si Si O O O O O Si O O Si O O Si O O O O Si O O Si O O O O Si O Si O O O Si Si O O Si O O O O O O O O O O O O O O O Hf O O O Hf O O O Hf O O Hf O Hf O O O O Hf O O O Hf O O Hf O O Hf Hf Hf O O O Hf O Hf O O O O O Hf Hf Hf Hf O O O Hf Hf O O Hf O O O Hf Hf Hf O Hf O O O O O O O Pm Sm Sm Sm O O O O Pm Sm Sm Pm Pm Pm O O Sm O O O Pm O O O O O", "tags": "001111000001101110010001101001100011101001111100110101001111100011011110122121111112121212212111211222211221211221212212121221111222122211212221111111111111111111111111111111", "positions_angstrom": [[3.377, 3.662, 6.004], [4.443, 4.417, 6.988], [7.136, 6.573, 9.185], [2.242, 4.052, 12.267], [6.738, 5.538, 10.372], [2.888, 5.23, 13.268], [4.053, 10.207, 8.453], [3.452, 9.07, 7.45], [10.32, 10.194, 5.818], [0.429, 7.787, 7.101], [9.6, 4.135, 7.316], [0.918, 9.004, 13.927], [2.97, 0.423, 9.663], [0.727, 4.237, 5.36], [7.099, 3.447, 14.192], [1.645, 7.516, 14.216], [0.455, 7.77, 11.387], [1.226, 7.245, 8.449], [0.24, 4.218, 8.434], [6.602, 4.373, 12.879], [5.361, 7.169, 6.932], [0.87, 9.965, 8.272], [9.397, 2.346, 5.327], [8.041, 7.981, 11.65], [1.928, 10.166, 14.394], [4.699, 8.564, 6.546], [8.33, 3.538, 11.24], [9.644, 3.925, 5.729], [10.428, 0.563, 8.948], [0.677, 9.111, 12.321], [9.233, 0.479, 9.962], [4.219, 6.012, 6.865], [7.773, 5.666, 7.96], [6.551, 6.678, 5.94], [9.496, 9.767, 16.103], [1.428, 1.104, 9.69], [10.334, 3.538, 9.818], [0.819, 9.331, 6.772], [2.441, 2.684, 13.1], [2.749, 7.837, 8.288], [1.814, 3.294, 6.207], [7.899, 7.731, 10.021], [9.988, 9.023, 14.714], [6.742, 7.43, 12.483], [7.019, 1.847, 13.729], [2.658, 6.837, 13.077], [6.019, 4.172, 6.595], [0.948, 5.666, 8.546], [5.634, 7.889, 13.626], [3.883, 1.737, 10.043], [9.992, 1.498, 7.694], [9.501, 7.211, 11.91], [1.41, 1.772, 5.796], [4.206, 3.302, 9.975], [2.364, 9.515, 6.322], [7.235, 5.285, 6.45], [0.64, 4.369, 12.058], [4.079, 7.575, 13.048], [0.51, 7.878, 9.789], [9.996, 3.411, 11.387], [6.839, 4.244, 11.299], [4.112, 3.984, 8.513], [5.928, 7.349, 8.46], [10.37, 1.303, 6.113], [5.718, 3.247, 10.657], [5.547, 9.515, 13.857], [1.483, 3.366, 7.805], [8.141, 9.504, 12.097], [3.113, 9.952, 10.928], [10.027, 2.108, 12.364], [3.142, 4.103, 10.92], [8.346, 4.826, 5.334], [8.267, 3.855, 20.756], [3.39, 5.313, 23.856], [10.389, 0.062, 23.853], [8.647, 1.411, 22.03], [6.889, 7.84, 23.665], [5.275, 6.539, 21.979], [7.946, 9.536, 16.61], [3.655, 2.758, 21.54], [4.075, 3.711, 17.464], [1.357, 1.295, 22.04], [9.795, 0.852, 16.035], [10.39, 3.839, 25.241], [10.387, 2.139, 20.082], [8.638, 2.545, 25.613], [5.319, 3.828, 21.356], [1.64, 1.176, 24.135], [7.391, 6.809, 19.873], [5.139, 7.798, 25.621], [3.39, 3.838, 25.238], [6.968, 9.251, 19.626], [5.142, 1.175, 24.135], [5.13, 6.638, 17.882], [1.966, 3.734, 21.089], [8.878, 9.103, 21.639], [3.388, 2.586, 23.652], [8.409, 8.432, 18.519], [9.647, 10.222, 19.246], [1.644, 4.985, 25.672], [3.39, 0.06, 23.85], [8.64, 6.431, 24.152], [1.639, 2.545, 25.606], [7.059, 1.964, 16.861], [1.119, 9.3, 18.834], [8.64, 10.242, 25.669], [10.391, 5.315, 23.86], [7.071, 8.113, 21.52], [10.389, 9.095, 25.248], [3.261, 7.017, 18.234], [4.859, 0.6, 17.458], [5.14, 2.544, 25.607], [10.382, 2.59, 23.654], [8.881, 5.319, 19.374], [5.14, 4.984, 25.671], [10.338, 7.384, 21.494], [10.381, 7.842, 23.666], [8.637, 7.799, 25.627], [9.976, 7.385, 19.422], [6.888, 2.588, 23.653], [6.691, 1.714, 19.645], [8.639, 1.178, 24.138], [6.941, 2.52, 21.485], [5.142, 6.427, 24.149], [6.891, 3.837, 25.24], [1.694, 6.77, 22.081], [8.544, 6.635, 22.118], [1.804, 0.545, 18.461], [10.178, 0.231, 21.231], [3.39, 9.093, 25.244], [6.892, 5.313, 23.857], [1.641, 10.24, 25.666], [0.071, 3.379, 21.584], [5.139, 10.24, 25.667], [1.637, 7.799, 25.619], [8.642, 4.986, 25.673], [5.576, 2.552, 18.07], [3.532, 7.55, 21.507], [6.89, 9.093, 25.247], [5.144, 1.317, 21.986], [1.64, 6.428, 24.149], [6.891, 0.06, 23.853], [3.388, 7.838, 23.664], [0.909, 9.145, 20.929], [1.78, 6.881, 11.723], [5.891, 7.072, 14.969], [8.4, 6.599, 17.439], [3.064, 8.556, 19.7], [8.879, 1.887, 18.223], [6.215, 0.472, 15.516], [8.201, 1.006, 11.76], [5.616, 5.501, 19.951], [8.605, 3.774, 14.707], [5.114, 8.939, 21.548], [10.252, 8.844, 17.232], [0.95, 4.512, 15.109], [4.868, 10.374, 19.837], [6.547, 5.734, 16.522], [0.074, 2.646, 14.681], [3.663, 0.418, 12.847], [1.923, 3.279, 18.533], [3.465, 3.633, 15.219], [3.528, 6.097, 20.038], [1.826, 2.278, 16.275], [2.812, 0.313, 16.463], [3.886, 2.178, 19.64], [5.973, 3.934, 15.28], [6.793, 4.297, 18.447], [0.163, 6.106, 16.327], [2.368, 8.586, 17.261], [1.965, 5.648, 17.637], [9.888, 4.187, 18.043], [10.359, 5.258, 20.77], [4.227, 1.328, 14.959]]}, "structure_after_r2SCAN": {"cell_angstrom": [10.5, 10.5, 31.0], "elements": "O Si Si Si O O O Si O O O Si Si O Si O Si Si Si O Si O O Si O O O Si Si O O O O O Si O O Si O O Si O O O O Si O O Si O O O O Si O Si O O O Si Si O O Si O O O O O O O O O O O O O O O Hf O O O Hf O O O Hf O O Hf O Hf O O O O Hf O O O Hf O O Hf O O Hf Hf Hf O O O Hf O Hf O O O O O Hf Hf Hf Hf O O O Hf Hf O O Hf O O O Hf Hf Hf O Hf O O O O O O O Pm Sm Sm Sm O O O O Pm Sm Sm Pm Pm Pm O O Sm O O O Pm O O O O O", "tags": "001111000001101110010001101001100011101001111100110101001111100011011110122121111112121212212111211222211221211221212212121221111222122211212221111111111111111111111111111111", "positions_angstrom": [[3.377, 3.662, 6.004], [4.443, 4.417, 6.988], [7.131, 6.567, 9.174], [2.234, 4.014, 12.242], [6.622, 5.558, 10.332], [2.951, 5.154, 13.231], [4.053, 10.207, 8.453], [3.452, 9.07, 7.45], [10.32, 10.194, 5.818], [0.429, 7.787, 7.101], [9.6, 4.135, 7.316], [1.03, 8.968, 13.818], [2.957, 0.398, 9.672], [0.727, 4.237, 5.36], [7.046, 3.45, 14.131], [1.729, 7.472, 14.16], [0.501, 7.671, 11.359], [1.226, 7.245, 8.449], [0.24, 4.218, 8.434], [6.522, 4.389, 12.836], [5.361, 7.169, 6.932], [0.87, 9.965, 8.272], [9.397, 2.346, 5.327], [8.138, 7.901, 11.614], [2.082, 10.113, 14.215], [4.699, 8.564, 6.546], [8.322, 3.685, 11.196], [9.644, 3.925, 5.729], [10.428, 0.563, 8.948], [0.723, 9.023, 12.24], [9.199, 0.416, 9.9], [4.219, 6.012, 6.865], [7.773, 5.666, 7.96], [6.551, 6.678, 5.94], [9.67, 9.746, 16.042], [1.425, 1.112, 9.681], [10.34, 3.53, 9.812], [0.819, 9.331, 6.772], [2.438, 2.64, 13.061], [2.749, 7.837, 8.288], [1.814, 3.294, 6.207], [7.987, 7.672, 9.984], [10.122, 9.061, 14.621], [6.786, 7.38, 12.369], [7.054, 1.874, 13.659], [2.734, 6.761, 13.022], [6.019, 4.172, 6.595], [0.948, 5.666, 8.546], [5.688, 8.011, 13.429], [3.889, 1.708, 10.07], [9.992, 1.498, 7.694], [9.562, 7.073, 11.884], [1.41, 1.772, 5.796], [4.198, 3.281, 9.964], [2.364, 9.515, 6.322], [7.235, 5.285, 6.45], [0.621, 4.313, 12.097], [4.17, 7.448, 13.017], [0.511, 7.859, 9.777], [9.948, 3.414, 11.366], [6.8, 4.28, 11.264], [4.112, 3.984, 8.513], [5.928, 7.349, 8.46], [10.37, 1.303, 6.113], [5.712, 3.231, 10.634], [5.524, 9.646, 13.332], [1.483, 3.366, 7.805], [8.3, 9.4, 12.116], [3.092, 9.923, 10.921], [9.919, 2.091, 12.297], [3.1, 4.065, 10.877], [8.346, 4.826, 5.334], [8.073, 4.011, 20.445], [3.656, 5.339, 23.688], [10.655, 0.088, 23.685], [8.842, 1.429, 21.863], [7.155, 7.866, 23.498], [5.583, 6.564, 21.826], [8.147, 9.416, 16.554], [3.799, 2.552, 21.328], [4.13, 3.513, 17.313], [1.716, 1.433, 21.858], [9.906, 0.838, 16.038], [10.656, 3.865, 25.074], [10.528, 2.176, 19.979], [8.904, 2.571, 25.446], [5.413, 3.72, 21.251], [1.906, 1.202, 23.968], [7.72, 6.821, 19.646], [5.405, 7.824, 25.454], [3.656, 3.864, 25.071], [7.204, 9.239, 19.486], [5.407, 1.201, 23.968], [5.344, 6.546, 17.658], [2.301, 3.763, 20.739], [9.111, 9.116, 21.461], [3.654, 2.613, 23.485], [8.673, 8.394, 18.426], [9.811, 10.234, 19.107], [1.91, 5.012, 25.505], [3.656, 0.086, 23.682], [8.906, 6.457, 23.985], [1.905, 2.571, 25.439], [7.249, 1.85, 16.624], [1.36, 9.234, 18.745], [8.906, 10.268, 25.502], [10.656, 5.341, 23.693], [7.296, 8.102, 21.358], [10.655, 9.121, 25.081], [3.516, 6.95, 18.13], [5.073, 0.428, 17.305], [5.406, 2.57, 25.44], [10.648, 2.616, 23.487], [9.123, 5.213, 19.17], [5.406, 5.01, 25.504], [10.589, 7.399, 21.348], [10.647, 7.868, 23.499], [8.903, 7.825, 25.46], [10.357, 7.45, 19.284], [7.154, 2.614, 23.486], [6.899, 1.696, 19.415], [8.905, 1.204, 23.971], [7.097, 2.493, 21.31], [5.408, 6.453, 23.982], [7.157, 3.863, 25.073], [1.943, 6.781, 21.902], [8.799, 6.656, 21.951], [1.898, 0.528, 18.352], [10.345, 0.242, 21.031], [3.656, 9.12, 25.077], [7.158, 5.34, 23.69], [1.907, 10.266, 25.499], [0.526, 3.355, 21.444], [5.405, 10.266, 25.5], [1.903, 7.825, 25.452], [8.908, 5.012, 25.506], [5.784, 2.502, 17.798], [3.816, 7.586, 21.343], [7.156, 9.119, 25.08], [5.416, 1.229, 21.793], [1.906, 6.454, 23.982], [7.157, 0.086, 23.685], [3.654, 7.864, 23.497], [1.157, 9.213, 20.838], [1.843, 6.79, 11.673], [6.092, 7.565, 14.913], [8.815, 6.508, 17.298], [3.352, 8.61, 19.537], [9.015, 1.843, 18.098], [6.358, 0.236, 15.368], [8.047, 0.934, 11.679], [5.926, 5.371, 19.816], [8.496, 3.942, 14.665], [5.37, 8.947, 21.384], [10.494, 8.832, 17.112], [1.085, 4.603, 15.074], [5.21, 10.363, 19.654], [6.868, 5.793, 16.222], [0.046, 2.773, 14.643], [3.648, 0.524, 12.758], [2.088, 3.14, 18.335], [3.5, 3.542, 15.129], [3.818, 6.137, 19.928], [1.891, 2.256, 16.145], [2.949, 0.254, 16.338], [4.086, 1.991, 19.452], [5.901, 3.925, 15.206], [6.962, 4.217, 18.063], [0.538, 6.259, 16.345], [2.501, 8.435, 17.139], [2.202, 5.552, 17.616], [10.084, 3.965, 17.9], [10.504, 5.147, 20.622], [4.345, 1.348, 14.835]]}, "notes_on_the_results": {"known_limit": "Where our DFT code holds a lanthanide's 4f shell in the core, it uses pslibrary's PAW files with an added f projector. That projector was set by agreement with VASP, so a repeat in VASP isn't wholly independent. "}, "run_times": ["melt and quench of 2 cells with the learned potential PET-MAD, 64 runs (174 atoms): 3,325 to 5,804 s each on 4 vCPUs (AMD EPYC, Intel Xeon).", "r²SCAN relaxation in our DFT code, 128 runs (174 atoms): 193 to 1,130 s each on 16 vCPUs (AMD EPYC, Intel Xeon).", "HSE06 single point in our DFT code, 4 runs (174 atoms): 570 to 1,102 s each on 16 vCPUs (AMD EPYC, Intel Xeon)."]}